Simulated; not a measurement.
{"formula": "CuAuAl2O4", "space_group": "P-6m2", "property": "effective masses", "method": {"name": "r²SCAN without spin–orbit coupling or phonons, as the bare bands' conductivity masses, averaged over each edge's carriers at 300 K", "program": "The DFT code and BoltzTraP2 26.3.1", "known_error": "In our tests against HSE06 with spin–orbit coupling, r²SCAN's mean masses were 8% off for the electrons of 12 semiconductors and 13% off for the holes of nine, which were mostly too light."}, "notes": ["A carrier's mass is the harmonic mean over directions.", "The distance to the next band is the least at one k-point, among the states within 0.1 eV of the edge.", "Spin–orbit coupling on its heavy atoms can change the masses markedly.", "The remaining notes are on the crystal's structure and ground state.", "r²SCAN binds monovalent Cu in oxides too weakly against divalent Cu and the metal, by about 0.1 eV for each Cu atom in our test against measurement. So it makes Cu₂O unstable against CuO and Cu, though the real one is stable.", "r²SCAN puts Cu's and Ag's filled d levels too high, so such a compound's gap is typically 0.8 to 1.5 eV too narrow, and can close."], "values": {"electron_mass_mₑ": 0.79, "electron_masses_by_direction_mₑ": {"in the ab plane": 1.4, "along c": 0.41}, "electron_density_of_states_mass_mₑ": 0.91, "effective_density_of_conduction_states_at_300_K_per_cm3": 2.2e+19, "conduction_bottom_at": "Γ", "distance_to_the_next_conduction_band_eV": 1.58, "hole_mass_mₑ": 0.84, "hole_masses_by_direction_mₑ": {"in the ab plane": 0.58, "along c": 7.4}, "hole_density_of_states_mass_mₑ": 3.9, "effective_density_of_valence_states_at_300_K_per_cm3": 1.9e+20, "valence_top_at": "L", "distance_to_the_next_valence_band_eV": 0.17}, "structure": {"cell": {"a": 2.875, "c": 11.766}, "sites": [["Cu", "1a", 0, 0, 0], ["Au", "1d", "1/3", "2/3", 0.5], ["Al", "2i", "2/3", "1/3", 0.2394], ["O", "2g", 0, 0, 0.158], ["O", "2h", "1/3", "2/3", 0.3198]], "relaxed_in": "r²SCAN", "starting_structure": "a calculated one from the Open Quantum Materials Database"}, "ground_state": {"method": "r²SCAN", "program": "dft", "energy_above_hull_meV_per_atom": 77, "magnetic_order": "none"}, "run_times": {"this_property": ["r²SCAN single point with band energies, 6 runs (8 atoms, 128 k-points): from 11 s (bands at 78 k-points) to 25 s (bands at 320 k-points) on 4 vCPUs (AMD EPYC), summing to 99 s.", "BoltzTraP2, band interpolation and Boltzmann transport (8 atoms, 3 bands, 545 irreducible k-points): 59 s on 4 vCPUs (Intel Xeon).", "Together these used 11 vCPU-minutes."]}}